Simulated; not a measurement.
{"formula": "C19H20O", "space_group": "Cmc2_1", "property": "point defect", "of": {"defect": "O vacancy"}, "method": {"name": "DD-RSH-CAM supercell at one k-point, with the atoms held where r²SCAN+rVV10 left them after a search in PBEsol, and corrected for its size", "program": "VASP 6.6.1, with our DFT code for the band gap and the permittivities, and pydefect 0.10.1 for the correction", "known_error": "Seven anion vacancies' levels were 0.2 eV from measured ones on average."}, "notes": ["Charges from +2 to −2 were calculated, in a supercell of 160 atoms whose images lie 12.3 Å apart. There, at one mean-value k-point, away from Γ, VASP relaxed eleven defect structures with PBEsol, and then, with r²SCAN+rVV10, the best at each charge that the defect held. A relaxation stops, often at its first step in the second functional, once it is predicted to gain under 4 meV more in the first or 8 meV in the second, and that gain is counted. One that runs out of steps may have up to 50 meV left. The size correction (after Kumagai and Oba) uses a static permittivity of 2.7 to 3.9 by axis.", "The remaining notes are on the crystal's structure and ground state.", "In a crystal of molecules, the gap in r²SCAN+rVV10 was typically 35 to 45% narrower than by G₀W₀ in our tests."], "caution": "Some of these results are doubtful; see the notes after them.", "values": {"stable_charges": null, "transition_levels": null}, "structure": {"cell": {"a": 13.526, "b": 14.812, "c": 7.113}, "sites": [["C", "4a", 0, 0.1376, 0], ["C", "4a", 0, 0.1933, 0.1802], ["C", "4a", 0, 0.1878, 0.8101], ["C", "4a", 0, 0.2919, 0.7933], ["C", "4a", 0, 0.3194, 0.5855], ["C", "8b", 0.0538, 0.394, 0.0352], ["C", "8b", 0.087, 0.3336, 0.8963], ["C", "8b", 0.092, 0.0769, 1.0014], ["C", "8b", 0.1211, 0.4402, 0.1473], ["C", "8b", 0.1871, 0.3198, 0.8663], ["C", "8b", 0.2215, 0.4259, 0.1174], ["C", "8b", 0.2546, 0.3668, 0.9782], ["H", "4a", 0, 0.147, 0.2999], ["H", "4a", 0, 0.3929, 0.5741], ["H", "8b", 0.0654, 0.2358, 0.1929], ["H", "8b", 0.0653, 0.2931, 0.5145], ["H", "8b", 0.0926, 0.0324, 0.8796], ["H", "8b", 0.0897, 0.0349, 0.127], ["H", "8b", 0.0968, 0.4861, 0.2567], ["H", "8b", 0.1603, 0.1164, 1.0032], ["H", "8b", 0.1666, 0.1427, 0.4582], ["H", "8b", 0.2129, 0.2733, 0.7588], ["H", "8b", 0.2255, 0.0387, 0.704], ["O", "4a", 0, 0.1428, 0.6672]], "relaxed_in": "r²SCAN+rVV10", "starting_structure": "a measured one from the Crystallography Open Database"}, "ground_state": {"method": "r²SCAN+rVV10", "program": "our DFT code", "energy_above_hull_meV_per_atom": 128, "magnetic_order": "none"}, "notes_on_the_results": {"notes": ["VASP then ran DD-RSH-CAM on five of the defect's structures and on the perfect cell, with the atoms held. Those are the states that were stable in r²SCAN or might become so, and the hybrid hasn't tested any other charge. The valence-band top is the perfect cell's highest level, moved by r²SCAN's step from its k-point to the true top, and the gap of 6.0 eV is DD-RSH-CAM's by our DFT code. DD-RSH-CAM's share of exact exchange falls from 100% at short range to 36% at long range, which is the inverse of the crystal's electronic permittivity, and is half way between at 0.4 Å.", "Its levels in DD-RSH-CAM aren't settled, since not every run finished soundly.", "Counting from the valence-band top, the study from r²SCAN+rVV10's energies, in HSE06's gap of 4.4 eV, has (+1/0) at 1.32 eV; (0/−1) at 3.61 eV. That puts (+1/0) 3.06 eV and (0/−1) 0.77 eV below HSE06's conduction-band bottom.", "These further numbers aren't settled. By DD-RSH-CAM's own states, at +2, +1, 0 and −1, (+1/0) lies 2.17 eV above the valence-band top, and (0/−1) lies 1.32 eV below the conduction-band bottom.", "The remaining notes are on the crystal's structure and ground state.", "Its volume ends 7% smaller than in the measured structure from which it began. The calculation leaves out thermal and zero-point expansion."]}, "run_times": {"this_property": ["Our DFT code, r²SCAN DFPT permittivity and Born charges with their ground state (80 atoms, 16 k-points, further k-points of its own for the field's response): 38 s on 16 vCPUs (Intel Xeon).", "Our DFT code, RPA@r²SCAN dielectric matrix at one q-point with its ground state (80 atoms, 2 k-points, 2,973 empty bands, 100 eV screening cutoff): 8.4 min on 16 vCPUs (Intel Xeon).", "Our DFT code, DD-RSH-CAM single point (80 atoms, 8 k-points): 2.2 min on 32 vCPUs (Intel Xeon).", "Our DFT code, DD-RSH-CAM's screened stand-in single point with band energies (80 atoms, 8 k-points, bands at 4 k-points): 5.5 min on 32 vCPUs (Intel Xeon).", "Our DFT code, r²SCAN single point, 2 runs (80 atoms): 11 s (16 k-points) and 26 s (54 k-points) on 16 vCPUs (AMD EPYC).", "Our DFT code, r²SCAN single point with band energies, 3 runs (80 atoms): from 16 s (16 k-points, bands at 28 k-points) to 32 s (16 k-points, bands at 41 k-points) on 16 vCPUs, summing to 75 s.", "Our DFT code, HSE06 single point with band energies (80 atoms, 8 k-points, bands at 3 k-points): 2.8 min on 32 vCPUs (AMD EPYC).", "Our DFT code, r²SCAN DFPT Γ-point phonons, permittivity and Born charges with their ground state (80 atoms, 16 k-points, further k-points of its own for the field's response): 3.1 min on 16 vCPUs (AMD EPYC).", "pydefect, finite-size charge corrections, 16 runs: 2 to 4 s each on 4 vCPUs, summing to 38 s.", "Its runs, timed or not, include those on the perfect crystal, and the semilocal search for the defect's structures."]}}